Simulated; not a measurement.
{"formula": "LaPd2Si3", "space_group": "I4/mmm", "property": "electric field gradients and quadrupole couplings", "method": {"name": "r²SCAN", "program": "our DFT code", "known_error": "In our tests on 74 crystals, 83 quadrupole couplings of various elements lay typically 10% from the measured ones, and within 25% four times in five, though small ones can be far off."}, "notes": ["The gradients are for atoms at rest. Vzz is the tensor's principal value of largest size. A coupling is the size of eQVzz/h, for the isotope's tabulated quadrupole moment Q (Stone, IAEA, INDC(NDS)-0833, 2021). A site's number counts its element's sites in the structure's order."], "caution": "Some of these results are doubtful; see the notes after them.", "values": {"sites": {"La": {"Vzz_1e21_V_per_m2": 2.03, "asymmetry": 0.0, "Vzz_axis": "along c", "isotope": "139La", "quadrupole_coupling_size_MHz": 10.1, "highest_NQR_line_MHz": 2.17}, "Pd1": {"Vzz_1e21_V_per_m2": null}, "Pd2": {"Vzz_1e21_V_per_m2": -3.23, "asymmetry": 0.0, "isotope": "105Pd", "quadrupole_coupling_size_MHz": 51.5, "highest_NQR_line_MHz": 15.5}, "Si1": {"Vzz_1e21_V_per_m2": 0.4, "asymmetry": 0.0}, "Si2": {"Vzz_1e21_V_per_m2": 4.88, "asymmetry": 0.94}}}, "structure": {"cell": {"a": 4.203, "c": 24.997}, "sites": [["La", "4e", 0, 0, 0.1478], ["Pd", "4d", 0, 0.5, 0.25], ["Pd", "4e", 0, 0, 0.405], ["Si", "4e", 0, 0, 0.3035], ["Si", "8g", 0, 0.5, 0.0467]], "relaxed_in": "r²SCAN", "starting_structure": "a calculated one from the Alexandria database"}, "ground_state": {"method": "r²SCAN", "program": "our DFT code", "energy_above_hull_meV_per_atom": 99, "magnetic_order": "none"}, "notes_on_the_results": {"notes": ["In 10²¹ V/m², Vzz comes out as +0.06 (asymmetry 0.00) at Pd1. That isn't given as a value, since it changes much with the k-points.", "The gradient at Pd2 is what is left of large parts that cancel. In our repeats of gradients over 0.3 × 10²¹ V/m² that passed our other checks, our DFT code's and VASP's sizes differed by over a quarter at 3 of 36 sites of Pd and 12 of 55 of Pt.", "At Pd2, Si1 and Si2, a coarser mesh of k-points may change the gradient by up to a quarter, or by 0.04 × 10²¹ V/m² where it is small.", "Where the asymmetry is near 1, Vzz's sign and axis say little."]}, "run_times": {"this_property": ["Our DFT code, r²SCAN single point with electric field gradients (12 atoms, 1,125 k-points): 11 s on 16 vCPUs (Intel Xeon).", "Our DFT code, r²SCAN single point with electric field gradients (12 atoms, 400 k-points): 26 s on 4 vCPUs (Intel Xeon).", "Together these used 4.7 vCPU-minutes."]}}